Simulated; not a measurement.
{"reaction": "AlCl2(OiPr) → AlCl(OiPr) + Cl", "what": "Loss of Cl from dichloro(isopropoxo)aluminium as a radical, in the gas", "ligands": {"OiPr": "isopropoxo"}, "about": "Each species is calculated as one uncharged molecule in vacuum, in its lowest form found, whatever its form in a real solid, liquid or vapour. Molecules are chosen to fill series, and some have never been made.", "series": ["Loss of Cl from MCl2(OiPr) as a radical, in the gas", "Loss of X from Al(OiPr)X2 as a radical, in the gas", "Loss of Cl from AlCl2Z as a radical, in the gas", "Loss of Cl from AlClₙ(OiPr)₃₋ₙ as a radical, in the gas"], "method": {"program": "The DFT code, in Gaussian basis sets, with all electrons and scalar relativity (X2C).", "structures": "Shapes, conformers and spins were searched with the learned potential OrbMol-v2. The lowest few of each spin were then relaxed in PBE0-D3(BJ), which also gave the harmonic vibrations. That used x2c-TZVPPall on C and H, and the energies' basis on other atoms.", "energies": "Single points on those structures, each with a search for lower electronic states, in x2c-TZVPPall (quadruple zeta from K on) with added diffuse functions, and with no counterpoise correction. Open shells are unrestricted, and so is a singlet where that lowers it. Each species has the spin that is lowest in ωB97M-V, which is the main method. ωB97M(2) is a double hybrid.", "CCSD(T)": "On restricted Hartree–Fock orbitals, in x2c-TZVPPall, plus MP2's change on going to x2c-QZVPPall with added diffuse functions. Hf to Hg instead have cc-pwCVTZ-PP and cc-pwCVQZ-PP, with core potentials. The valence is correlated, with any shells just under it, and the rest is frozen. It isn't extrapolated to a complete basis.", "thermal_terms": "An ideal gas at 1 bar, of rigid rotors with PBE0-D3(BJ)'s unscaled harmonic vibrations. The entropy of modes under about 100 cm⁻¹ is damped by Grimme's formula. Only one conformer counts, so entropies and free energies of floppy molecules are rough. All the methods share these terms, and the spin–orbit shift.", "charges_and_bond_orders": "Intrinsic charges and spin populations come from the DFT code's own form of intrinsic atomic orbitals, and bond orders are Wiberg–Mayer indices in similar orbitals.", "spin_orbit_coupling": "Only degenerate radicals' first-order lowering is counted, from their PBE0 orbitals, or for a free atom from the DFT code's built-in PBE atom."}, "check_against_measurements": "This reaction counts as unchecked, as the check had too few cases like it. On 36 measured main-group bond enthalpies (nearly all to H, halogens or alkyls, and none of them to Ga or In), ωB97M-V is off by a mean of 10 kJ/mol (3.1%), and passes the marks that were set beforehand.", "check_of_the_search": "Of 139 random reactions that were searched again, with 2.5 times the effort and other random starts, 0 of 263 species and 2 of 32 saddles came out over 4 kJ/mol lower. The largest fall in a barrier was 41 kJ/mol (13%). The reaction enthalpies moved by a mean of 0.1 kJ/mol (0.04%). That leaves out 1 whose repeat hadn't ended.", "products_less_reactants": {"enthalpy_at_298_K_kJ_per_mol": {"ωB97M-V": 498.4, "PBE0-D3(BJ)": 476.2, "r²SCAN-D4": 481.1, "ωB97M(2)": 486.1, "CCSD(T)": 486.5}, "agreement": "The 5 values agree on its sign. They span 22 kJ/mol, or 4% of ωB97M-V's.", "its_parts_kJ_per_mol": {"ωB97M-V electronic energy": 505.4, "spin–orbit shift": -3.7, "PBE0-D3(BJ) zero-point energy": -5.8, "heating to 298 K": 2.5}, "PBE0-D3(BJ)_entropy_at_298_K_J_per_mol_K": 137, "ωB97M-V_Gibbs_energy_at_1_bar_kJ_per_mol": {"298 K": 457, "500 K": 429, "700 K": 401}, "D3(BJ)_dispersion's_part_of_PBE0's_value_kJ_per_mol": 3.9}, "the_broken_bond_in_PBE0-D3(BJ)": {"ligand": "Cl", "distances_Å": {"Al–Cl": 2.083}, "bond_order": 0.93, "relaxed_force_constant_N_per_m": 265, "ligand's_intrinsic_charge_e": -0.37, "ligand's_Bader_charge_e": -0.82, "electronic_energy_to_part_the_unrelaxed_fragments_kJ_per_mol": 486, "their_relaxation_afterwards_kJ_per_mol": {"the rest": -4, "the ligand": 0}}, "ceilings_on_the_rate": {"method": "A rough ceiling, as no path was searched: the equilibrium constant, times the rate at which the two products would rejoin if every collision of hard spheres 5 Å across did so, and at most kT/h. A barrier to rejoining, a change of spin or the need to line up makes the real rate lower, perhaps by powers of ten. It's the forward rate alone, in the high-pressure limit, so a small molecule at a reactor's pressure can be far slower, and a surface far faster. The rates aren't checked against measurements, and an error of 10 kJ/mol changes one 8-fold at 300 °C. The methods share their entropies, whose error can be tenfold too, and isn't in the spread.", "200 °C": {"log10_of_the_rate_per_s": {"ωB97M-V": -37.9, "PBE0-D3(BJ)": -35.5, "r²SCAN-D4": -36.0, "ωB97M(2)": -36.6, "CCSD(T)": -36.6}, "spread_across_methods_in_powers_of_ten": 2.5, "in_ωB97M-V": {"set_by": "the products' parting", "ΔH_kJ_per_mol": 499, "log10_of_the_prefactor_of_exp(−ΔH/RT)_per_s": 17.1}}, "300 °C": {"log10_of_the_rate_per_s": {"ωB97M-V": -28.3, "PBE0-D3(BJ)": -26.3, "r²SCAN-D4": -26.8, "ωB97M(2)": -27.2, "CCSD(T)": -27.3}, "spread_across_methods_in_powers_of_ten": 2.0, "in_ωB97M-V": {"set_by": "the products' parting", "ΔH_kJ_per_mol": 499, "log10_of_the_prefactor_of_exp(−ΔH/RT)_per_s": 17.1}}, "400 °C": {"log10_of_the_rate_per_s": {"ωB97M-V": -21.6, "PBE0-D3(BJ)": -19.9, "r²SCAN-D4": -20.3, "ωB97M(2)": -20.7, "CCSD(T)": -20.7}, "spread_across_methods_in_powers_of_ten": 1.7, "in_ωB97M-V": {"set_by": "the products' parting", "ΔH_kJ_per_mol": 499, "log10_of_the_prefactor_of_exp(−ΔH/RT)_per_s": 17.1}}}, "species": [{"species": "AlCl2(OiPr)", "name": "dichloro(isopropoxo)aluminium", "formula": "C3H7AlCl2O", "spin": "singlet", "starts_relaxed": {"by the learned potential": 32, "by DFT, until clearly higher": 3}, "in_PBE0-D3(BJ)": {"bonds_to_the_centre": [{"ligand": "Cl", "count": 1, "distances_Å": {"Al–Cl": 2.083}, "bond_order": 0.93, "relaxed_force_constant_N_per_m": 265, "ligand's_intrinsic_charge_e": -0.37}, {"ligand": "Cl", "count": 1, "distances_Å": {"Al–Cl": 2.073}, "bond_order": 0.97, "relaxed_force_constant_N_per_m": 278, "ligand's_intrinsic_charge_e": -0.36}, {"ligand": "OiPr", "count": 1, "distances_Å": {"Al–O": 1.663}, "bond_order": 0.83, "relaxed_force_constant_N_per_m": 435, "ligand's_intrinsic_charge_e": -0.45}], "angles_degrees": {"Cl–Al–Cl": [119], "Cl–Al–O": [118, 123]}, "centre's_charge_e": {"intrinsic": 1.18, "Bader": 2.45}, "dipole_moment_D": 2.24, "highest_filled_level_eV": -8.49, "orbital_gap_eV": 7.48, "zero_point_energy_kJ_per_mol": 268.0, "entropy_at_298_K_J_per_mol_K": 407, "strongest_harmonic_infrared_bands_[cm⁻¹,km/mol]": [[612, 195], [723, 50], [1061, 84], [1217, 322], [3125, 53]], "atoms_Å": "Al 0.000 0.000 0.000; Cl 0.658 0.640 -1.869; Cl -2.024 -0.358 0.268; C 2.857 1.315 1.412; C 2.407 -0.123 1.563; C 3.206 -1.071 0.691; O 1.025 -0.241 1.287; H 2.256 1.973 2.041; H 3.903 1.426 1.702; H 2.758 1.639 0.372; H 2.529 -0.422 2.610; H 4.264 -1.043 0.958; H 2.849 -2.095 0.812; H 3.114 -0.789 -0.362"}}, {"species": "AlCl(OiPr)", "name": "chloro(isopropoxo)aluminium", "formula": "C3H7AlClO", "spin": "doublet", "⟨S²⟩_in_ωB97M-V": 0.751, "starts_relaxed": {"by the learned potential": 32, "by DFT, until clearly higher": 3}, "in_PBE0-D3(BJ)": {"bonds_to_the_centre": [{"ligand": "Cl", "count": 1, "distances_Å": {"Al–Cl": 2.121}, "bond_order": 0.96, "relaxed_force_constant_N_per_m": 220, "ligand's_intrinsic_charge_e": -0.39}, {"ligand": "OiPr", "count": 1, "distances_Å": {"Al–O": 1.675}, "bond_order": 0.87, "relaxed_force_constant_N_per_m": 395, "ligand's_intrinsic_charge_e": -0.45}], "angles_degrees": {"Cl–Al–O": [122]}, "centre's_charge_e": {"intrinsic": 0.84, "Bader": 1.68}, "centre's_intrinsic_spin_population": 0.87, "dipole_moment_D": 1.37, "highest_filled_level_eV": -6.32, "orbital_gap_eV": 3.52, "zero_point_energy_kJ_per_mol": 262.2, "entropy_at_298_K_J_per_mol_K": 379, "strongest_harmonic_infrared_bands_[cm⁻¹,km/mol]": [[498, 41], [683, 57], [1053, 83], [1207, 260], [3125, 57]], "atoms_Å": "Al 0.000 0.000 0.000; Cl -0.717 0.304 1.973; C 3.121 -0.873 1.306; C 2.886 0.212 0.275; C 2.977 1.600 0.876; O 1.636 0.029 -0.358; H 3.036 -1.860 0.849; H 2.387 -0.797 2.113; H 4.118 -0.783 1.744; H 3.644 0.119 -0.512; H 3.969 1.774 1.299; H 2.791 2.360 0.116; H 2.241 1.718 1.675"}}, {"species": "Cl", "name": "chlorine atom", "formula": "Cl", "smiles": "[Cl]", "spin": "doublet", "⟨S²⟩_in_ωB97M-V": 0.752}], "run_times": ["search over shapes, conformers and spins, with the learned potential OrbMol-v2, 2 runs (13 to 14 atoms): 59 to 74 s each on 4 vCPUs (AMD EPYC).", "PBE0-D3(BJ) relaxations and vibrations, in the DFT code (14 atoms): 190 s on 8 vCPUs (AMD EPYC).", "single points in four functionals, with PBE0's charges and bond orders, in the DFT code (14 atoms): 72 s on 8 vCPUs (AMD EPYC).", "PBE0-D3(BJ) relaxations and vibrations, in the DFT code, 2 runs (1 to 13 atoms): 5 to 255 s each on 4 vCPUs (AMD EPYC, Intel Xeon).", "single points in four functionals, with PBE0's charges and bond orders, in the DFT code, 2 runs (1 to 13 atoms): 7 to 81 s each on 4 vCPUs (AMD EPYC, Intel Xeon).", "CCSD(T) in a triple-zeta basis, and MP2 in a quadruple-zeta one, in the DFT code, 2 runs (13 to 14 atoms): 82 to 236 s each on 16 vCPUs (AMD EPYC).", "CCSD(T) in a triple-zeta basis, and MP2 in a quadruple-zeta one, in the DFT code (1 atoms): 4 s on 4 vCPUs (AMD EPYC).", "PBE0-D3(BJ) single points of the two unrelaxed fragments, in the DFT code (13 atoms): 8 s on 4 vCPUs (AMD EPYC)."]}